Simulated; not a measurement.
{"formula": "Na3LiHf2Se6", "space_group": "C2/m", "property": "spin–orbit splittings at the band edges", "method": {"name": "r²SCAN with spin–orbit coupling", "program": "dft", "known_error": "In our tests on 11 semiconductors with no atom heavier than tellurium, r²SCAN's split-off energies were typically 5% under the measured ones (in Carrier and Wei, arXiv:cond-mat/0403409), while its gaps are usually too narrow, and its spin splittings have had only one test against measurement (Sakano et al., arXiv:1205.3005)."}, "notes": ["The bands, and so the gap, were made self-consistent with spin–orbit coupling, with no atom moved.", "The crystal has an inversion, which with time reversal keeps every level twofold, so no band's spins are split.", "Coordinates of k are in the reciprocal axes of the conventional cell.", "The remaining notes are on the crystal's structure and ground state.", "The gap in r²SCAN is typically 20 to 30% too narrow, by our tests.", "With spin–orbit coupling a gap in r²SCAN is usually too narrow, so it needn't be nearer the real one than the gap without."], "caution": "Some of these results are doubtful; see the notes after them.", "values": {"r²SCAN_gap_without_the_coupling_eV": 1.83, "r²SCAN_gap_with_the_coupling_eV": 1.67, "valence_top_at": "Γ", "conduction_bottom_at": "zone-boundary point k = (0, 1, 0)", "valence_spin_splitting_meV": 0, "valence_spin_splitting_coefficient_α_eV_Å": 0, "conduction_spin_splitting_meV": 0, "conduction_spin_splitting_coefficient_α_eV_Å": 0}, "structure": {"cell": {"a": 6.805, "b": 11.792, "c": 7.219, "beta": 108.37}, "sites": [["Na", "2a", 0, 0, 0], ["Na", "4g", 0, 0.3387, 0], ["Li", "2d", 0, 0.5, 0.5], ["Hf", "4h", 0, 0.1677, 0.5], ["Se", "4i", 0.225, 0, 0.7192], ["Se", "8j", 0.2481, 0.3257, 0.7202]], "relaxed_in": "r²SCAN", "starting_structure": "a calculated one from the Alexandria database"}, "ground_state": {"method": "r²SCAN", "program": "dft", "energy_above_hull_meV_per_atom": 0, "magnetic_order": "none"}, "notes_on_the_results": {"notes": ["Without the coupling, the valence edge at Γ has three levels within 365 meV. With it, the second pair of levels there lies 192 meV lower than the first, and the third 667 meV lower. The closest fit to one threefold level has a split-off energy of 471 meV. That doesn't count as a value, since levels so far apart may be unrelated, and fit by chance.", "Without the coupling, the conduction edge isn't a threefold level that lies clear of the other bands, so it gets no split-off energy."]}, "run_times": {"this_property": ["r²SCAN+SOC single point with band energies (12 atoms, 36 k-points, with a search for the band edges over many further k-points): 10 s on 16 vCPUs (AMD EPYC)."]}}